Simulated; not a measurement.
{"pair": "K–Ni", "atomic_numbers": [19, 28], "series": ["Short-range repulsion between K and another atom", "Short-range repulsion between Ni and another atom"], "about": "The energy of two neutral atoms as they're pushed together, over that of the separate atoms in the same method. It sets how an ion scatters and slows in plasma etching, sputtering and implantation. Each value is that of the lowest electronic state found with the nuclei at rest. A real collision can be too fast to stay in that state, and can eject electrons, and in a solid the neighbours change the last few eV.", "method": "All-electron calculations in PySCF, spin-unrestricted, with scalar relativity (spin-free X2C), Gaussian nuclei, density fitting and no spin–orbit coupling. The basis is Dyall's uncontracted all-electron triple-zeta one, to which we added even-tempered diffuse functions, and d and f functions in its gaps. It has no counterpoise correction. Of the functionals, r²SCAN is the main one, and only ωB97M-V has a term for dispersion.", "search": "At each distance r²SCAN searched the spins and the numbers of filled σ, π, δ and φ orbitals, in the like double-zeta basis, with real orbitals and the symmetry C2v. It moved one electron at a time, tried the neighbouring distances' configurations and orbitals, and tried opposite spins on the two atoms. The other methods ranked up to twelve of its configurations within 2 eV of its lowest, in that basis. Its own lowest few and each of theirs were then run in the triple-zeta basis, where each method gives its lowest. They all start from r²SCAN's orbitals, so they can miss a state that it puts higher or lacks, as where Hartree–Fock would part the two spins further, or slide into another of the same symmetry. No solution's stability was tested, so one may be a saddle point, and too high. For each free atom, up to eight within 2 eV were run in every method. A d-block atom was also run from every high-spin filling of its s and d orbitals, and of their hybrids. Under about 100 eV, Hartree–Fock then made a like search of its own for the pair, and gives the lower of its two results. MP2 and CCSD(T) weren't run on that search's states.", "correlated_methods": "CCSD(T) is unrestricted MP2 in the triple-zeta basis, plus the difference between CCSD(T) and MP2 in the double-zeta one, without its highest empty orbitals. For the pair it's the lowest over the configurations that are lowest in r²SCAN, ωB97M-V or MP2. A run with an amplitude over 0.6 has broken down, and isn't counted, for the pair or for an atom. CCSD(T) also needs the same Hartree–Fock determinant in both bases. So under 100 eV it isn't given where a jump in the difference between their MP2 correlation energies suggests otherwise, as at about 0.2% of points. MP2 and CCSD(T) correlate the outer 35 of the 47 electrons, and are given only at distances where a gap still lies between those and the rest. In MP2 tests of four heavy pairs that freeze shallow shells, that raised the repulsion by up to 4% at 20 to 110 eV, and by up to 16% at a few eV.", "formulas": "ZBL, Kr–C and Molière aren't calculations of this pair. They're the general screened Coulomb formulas that simulators of sputtering and implantation use, with the last two on Firsov's screening length, as in SDTrimSP's manual (Mutzke et al., report IPP 2019-02).", "numerical_checks": "A sample of 89 pairs was searched again, about twice as widely. Atoms with open d shells are the hardest to search, and there is one such atom in 39 of those pairs, and two in 14. Of the sample's 1845 distances, the second search was over 0.05 eV lower at 5 (at worst by 0.08 eV, for Mg–La at 2.2 Å, or 4% of its energy of 2.11 eV), and the first at 4 (at worst by 0.12 eV, for Br–Zr at 2 Å, or 7.1% of its energy of -1.67 eV). At 24 test geometries of 12 pairs, a much finer grid, exact integrals on the same density, and dropping fewer nearly dependent functions each moved r²SCAN's repulsion by at most 0.004 eV, and at most 0.7%.", "lab_check": "This sort of pair hasn't been checked against measurements, which we have only for pairs of noble gases. Pairs of noble gases missed our check against 26 curves of 14 pairs, which were fitted to the scattering of fast beams between 1954 and 1974, and mostly come from one review (Leonas, Sov. Phys. Usp. 15, 266 (1973)). At the middles of those curves, from 0.4 to 78 eV, r²SCAN's closest approach is off by a mean 5.4% (the mark was 5%, the signed mean is +3.7% and the worst 13%), CCSD(T)'s by 5.4% and the ZBL formula's by 9.7%. In its changes between pairs, of a mean 0.61 Å, r²SCAN is off by 21% (the mark was a third), with the right sign in 219 of the 222 over 0.1 Å.", "doubts": ["Some of these results are doubtful; see the notes after them."], "free_atoms_in_r²SCAN": {"K": {"spin": 1, "highest_filled_level_eV": -2.59}, "Ni": {"spin": 2, "highest_filled_level_eV": -5.01}}, "energies_eV": [{"distance_Å": 0.2, "r²SCAN": 9995.7, "LDA": 9976.9, "PBE0": 9991.8, "ωB97M-V": 9996.9, "Hartree–Fock": 10003.4, "MP2": 9999.6, "CCSD(T)": 9998.8, "ZBL": 9788.4, "Kr–C": 9878.2, "Molière": 9568.5}, {"distance_Å": 0.25, "r²SCAN": 6193.9, "LDA": 6177.9, "PBE0": 6191.0, "ωB97M-V": 6195.1, "Hartree–Fock": 6202.3, "MP2": 6197.5, "CCSD(T)": 6196.9, "ZBL": 6067.6, "Kr–C": 6198.1, "Molière": 6116.1}, {"distance_Å": 0.3, "r²SCAN": 3980.8, "LDA": 3967.8, "PBE0": 3978.5, "ωB97M-V": 3982.0, "Hartree–Fock": 3986.8, "MP2": 3983.1, "CCSD(T)": 3982.5, "ZBL": 3978.7, "Kr–C": 4114.3, "Molière": 4172.9}, {"distance_Å": 0.35, "r²SCAN": 2669.1, "LDA": 2658.4, "PBE0": 2667.3, "ωB97M-V": 2670.4, "Hartree–Fock": 2673.3, "MP2": 2670.9, "CCSD(T)": 2670.1, "ZBL": 2719.9, "Kr–C": 2841.8, "Molière": 2980.7}, {"distance_Å": 0.4, "r²SCAN": 1869.9, "LDA": 1860.7, "PBE0": 1868.5, "ωB97M-V": 1871.2, "Hartree–Fock": 1873.2, "MP2": 1871.6, "CCSD(T)": 1870.9, "ZBL": 1920.9, "Kr–C": 2022.7, "Molière": 2200.5}, {"distance_Å": 0.45, "r²SCAN": 1362.1, "LDA": 1354.7, "PBE0": 1361.2, "ωB97M-V": 1363.7, "Hartree–Fock": 1366.0, "MP2": 1364.0, "CCSD(T)": 1363.5, "ZBL": 1392.7, "Kr–C": 1474.5, "Molière": 1664.3}, {"distance_Å": 0.5, "r²SCAN": 1012.7, "LDA": 1006.0, "PBE0": 1012.1, "ωB97M-V": 1014.1, "Hartree–Fock": 1018.1, "MP2": 1014.5, "CCSD(T)": 1014.2, "ZBL": 1031.8, "Kr–C": 1096.3, "Molière": 1281.7}, {"distance_Å": 0.6, "r²SCAN": 539.0, "LDA": 534.0, "PBE0": 538.9, "ωB97M-V": 540.3, "Hartree–Fock": 543.9, "MP2": 539.4, "CCSD(T)": 539.9, "ZBL": 596.1, "Kr–C": 635.6, "Molière": 789.8}, {"distance_Å": 0.7, "r²SCAN": 293.2, "LDA": 289.3, "PBE0": 293.3, "ωB97M-V": 294.4, "Hartree–Fock": 298.2, "MP2": 293.3, "CCSD(T)": 293.8, "ZBL": 362.7, "Kr–C": 387.5, "Molière": 504.0}, {"distance_Å": 0.8, "r²SCAN": 168.5, "LDA": 165.3, "PBE0": 168.8, "ωB97M-V": 169.7, "Hartree–Fock": 174.0, "MP2": 168.4, "CCSD(T)": 169.2, "ZBL": 229.3, "Kr–C": 245.5, "Molière": 329.2}, {"distance_Å": 0.9, "r²SCAN": 101.8, "LDA": 98.99, "PBE0": 102.2, "ωB97M-V": 102.9, "Hartree–Fock": 107.7, "MP2": 101.4, "CCSD(T)": 102.6, "ZBL": 149.4, "Kr–C": 160.2, "Molière": 218.7}, {"distance_Å": 1.0, "r²SCAN": 63.23, "LDA": 60.7, "PBE0": 63.7, "ωB97M-V": 64.38, "Hartree–Fock": 69.78, "MP2": 62.52, "CCSD(T)": 64.22, "ZBL": 99.69, "Kr–C": 107.0, "Molière": 147.2}, {"distance_Å": 1.1, "r²SCAN": 39.33, "LDA": 36.99, "PBE0": 39.89, "ωB97M-V": 40.5, "Hartree–Fock": 46.36, "MP2": 38.27, "CCSD(T)": 40.4, "ZBL": 67.88, "Kr–C": 72.78, "Molière": 100.1}, {"distance_Å": 1.2, "r²SCAN": 24.03, "LDA": 21.84, "PBE0": 24.65, "ωB97M-V": 25.2, "Hartree–Fock": 31.32, "MP2": 22.63, "CCSD(T)": 25.09, "ZBL": 47.03, "Kr–C": 50.21, "Molière": 68.63}, {"distance_Å": 1.3, "r²SCAN": 14.29, "LDA": 12.24, "PBE0": 14.95, "ωB97M-V": 15.43, "Hartree–Fock": 21.66, "MP2": 12.62, "CCSD(T)": 15.28, "ZBL": 33.11, "Kr–C": 35.03, "Molière": 47.39}, {"distance_Å": 1.4, "r²SCAN": 8.25, "LDA": 6.303, "PBE0": 8.92, "ωB97M-V": 9.326, "Hartree–Fock": 15.56, "MP2": 6.432, "CCSD(T)": 9.137, "ZBL": 23.65, "Kr–C": 24.66, "Molière": 32.92}, {"distance_Å": 1.5, "r²SCAN": 4.603, "LDA": 2.752, "PBE0": 5.272, "ωB97M-V": 5.613, "Hartree–Fock": 11.7, "MP2": 4.146, "CCSD(T)": 5.551, "ZBL": 17.11, "Kr–C": 17.49, "Molière": 22.98}, {"distance_Å": 1.6, "r²SCAN": 2.469, "LDA": 0.703, "PBE0": 3.127, "ωB97M-V": 3.41, "Hartree–Fock": 8.908, "MP2": 3.501, "CCSD(T)": 3.506, "ZBL": 12.53, "Kr–C": 12.48, "Molière": 16.12}, {"distance_Å": 1.8, "r²SCAN": 0.587, "LDA": -1.02, "PBE0": 1.184, "ωB97M-V": 1.373, "Hartree–Fock": 5.61, "MP2": 1.625, "CCSD(T)": 1.359, "ZBL": 6.953, "Kr–C": 6.449, "Molière": 8.018}, {"distance_Å": 2.0, "r²SCAN": -0.047, "LDA": -1.434, "PBE0": 0.239, "ωB97M-V": 0.339, "Hartree–Fock": 3.871, "CCSD(T)": 0.283, "ZBL": 4.008, "Kr–C": 3.381, "Molière": 4.038}, {"distance_Å": 2.2, "r²SCAN": -0.753, "LDA": -1.583, "PBE0": -0.599, "ωB97M-V": -0.543, "Hartree–Fock": 2.838, "CCSD(T)": -0.591, "ZBL": 2.385, "Kr–C": 1.793, "Molière": 2.055}], "closest_approach": {"about": "The turning point of a head-on collision with that energy in the centre-of-mass frame, by interpolating each method's energies.", "values": [{"energy_eV": 1, "distance_Å": {"r²SCAN": 1.733, "LDA": 1.58, "PBE0": 1.831, "ωB97M-V": 1.863, "MP2": 1.882, "CCSD(T)": 1.857, "ZBL": 2.559, "Kr–C": 2.387, "Molière": 2.416}, "formulas'_errors_in_%_of_r²SCAN's_distance": {"ZBL": 47.6, "Kr–C": 37.7, "Molière": 39.4}, "of_the_methods_but_Hartree–Fock": {"spread_in_%_of_r²SCAN's_distance": 17.4, "against_ZBL": "all stop the atoms closer together"}}, {"energy_eV": 3, "distance_Å": {"r²SCAN": 1.569, "LDA": 1.491, "PBE0": 1.609, "ωB97M-V": 1.628, "Hartree–Fock": 2.162, "MP2": 1.656, "CCSD(T)": 1.635, "ZBL": 2.11, "Kr–C": 2.037, "Molière": 2.088}, "formulas'_errors_in_%_of_r²SCAN's_distance": {"ZBL": 34.5, "Kr–C": 29.9, "Molière": 33.1}, "of_the_methods_but_Hartree–Fock": {"spread_in_%_of_r²SCAN's_distance": 10.5, "against_ZBL": "all stop the atoms closer together"}}, {"energy_eV": 10, "distance_Å": {"r²SCAN": 1.366, "LDA": 1.332, "PBE0": 1.378, "ωB97M-V": 1.386, "Hartree–Fock": 1.556, "MP2": 1.334, "CCSD(T)": 1.382, "ZBL": 1.675, "Kr–C": 1.667, "Molière": 1.736}, "formulas'_errors_in_%_of_r²SCAN's_distance": {"ZBL": 22.7, "Kr–C": 22.0, "Molière": 27.2}, "of_the_methods_but_Hartree–Fock": {"spread_in_%_of_r²SCAN's_distance": 4.0, "against_ZBL": "all stop the atoms closer together"}}, {"energy_eV": 30, "distance_Å": {"r²SCAN": 1.155, "LDA": 1.141, "PBE0": 1.16, "ωB97M-V": 1.164, "Hartree–Fock": 1.211, "MP2": 1.147, "CCSD(T)": 1.163, "ZBL": 1.329, "Kr–C": 1.344, "Molière": 1.426}, "formulas'_errors_in_%_of_r²SCAN's_distance": {"ZBL": 15.0, "Kr–C": 16.3, "Molière": 23.4}, "of_the_methods_but_Hartree–Fock": {"spread_in_%_of_r²SCAN's_distance": 2.0, "against_ZBL": "all stop the atoms closer together"}}, {"energy_eV": 100, "distance_Å": {"r²SCAN": 0.904, "LDA": 0.898, "PBE0": 0.904, "ωB97M-V": 0.906, "Hartree–Fock": 0.917, "MP2": 0.903, "CCSD(T)": 0.905, "ZBL": 0.999, "Kr–C": 1.017, "Molière": 1.1}, "formulas'_errors_in_%_of_r²SCAN's_distance": {"ZBL": 10.6, "Kr–C": 12.6, "Molière": 21.8}, "of_the_methods_but_Hartree–Fock": {"spread_in_%_of_r²SCAN's_distance": 0.9, "against_ZBL": "all stop the atoms closer together"}}, {"energy_eV": 300, "distance_Å": {"r²SCAN": 0.696, "LDA": 0.694, "PBE0": 0.696, "ωB97M-V": 0.697, "Hartree–Fock": 0.699, "MP2": 0.696, "CCSD(T)": 0.696, "ZBL": 0.741, "Kr–C": 0.755, "Molière": 0.822}, "formulas'_errors_in_%_of_r²SCAN's_distance": {"ZBL": 6.4, "Kr–C": 8.5, "Molière": 18.2}, "of_the_methods_but_Hartree–Fock": {"spread_in_%_of_r²SCAN's_distance": 0.4, "against_ZBL": "all stop the atoms closer together"}}, {"energy_eV": 1000, "distance_Å": {"r²SCAN": 0.502, "LDA": 0.501, "PBE0": 0.502, "ωB97M-V": 0.502, "Hartree–Fock": 0.503, "MP2": 0.502, "CCSD(T)": 0.502, "ZBL": 0.505, "Kr–C": 0.516, "Molière": 0.55}, "formulas'_errors_in_%_of_r²SCAN's_distance": {"ZBL": 0.7, "Kr–C": 2.8, "Molière": 9.6}, "of_the_methods_but_Hartree–Fock": {"spread_in_%_of_r²SCAN's_distance": 0.3, "against_ZBL": "all stop the atoms closer together"}}, {"energy_eV": 3000, "distance_Å": {"r²SCAN": 0.3348, "LDA": 0.3343, "PBE0": 0.3347, "ωB97M-V": 0.3348, "Hartree–Fock": 0.335, "MP2": 0.3349, "CCSD(T)": 0.3348, "ZBL": 0.3367, "Kr–C": 0.3424, "Molière": 0.349}, "formulas'_errors_in_%_of_r²SCAN's_distance": {"ZBL": 0.6, "Kr–C": 2.3, "Molière": 4.2}, "of_the_methods_but_Hartree–Fock": {"spread_in_%_of_r²SCAN's_distance": 0.2, "against_ZBL": "all stop the atoms closer together"}}]}, "momentum_transfer_cross_section": {"about": "The classical scattering integral of 1 − cos θ over the impact area, at that energy in the centre-of-mass frame, by our own quadrature. A calculated curve counts only where it's positive, so the pair's attraction is left out. The nuclear stopping is the energy that the moving atom loses to one at rest, integrated over the impact area, and so is that area times half its loss in a head-on collision. It's for the elements' mean masses, and leaves out electronic stopping.", "values": [{"energy_eV": 100, "area_Å²": {"r²SCAN": 3.02, "LDA": 2.99, "PBE0": 3.02, "ωB97M-V": 3.04, "MP2": 3.0, "CCSD(T)": 3.03, "ZBL": 3.75, "Kr–C": 3.88, "Molière": 4.48}, "formulas'_errors_in_%_of_r²SCAN's_area": {"ZBL": 24.0, "Kr–C": 28.5, "Molière": 48.4}, "nuclear_stopping": {"K on Ni": {"energy_in_the_laboratory_eV": 167, "eV_Å²": {"r²SCAN": 242.0, "ZBL": 300.0}}, "Ni on K": {"energy_in_the_laboratory_eV": 250, "eV_Å²": {"r²SCAN": 363.0, "ZBL": 450.0}}}}, {"energy_eV": 300, "area_Å²": {"r²SCAN": 1.82, "LDA": 1.81, "PBE0": 1.82, "ωB97M-V": 1.83, "MP2": 1.82, "CCSD(T)": 1.83, "ZBL": 2.13, "Kr–C": 2.22, "Molière": 2.63}, "formulas'_errors_in_%_of_r²SCAN's_area": {"ZBL": 16.7, "Kr–C": 21.5, "Molière": 43.9}, "nuclear_stopping": {"K on Ni": {"energy_in_the_laboratory_eV": 500, "eV_Å²": {"r²SCAN": 438.0, "ZBL": 511.0}}, "Ni on K": {"energy_in_the_laboratory_eV": 750, "eV_Å²": {"r²SCAN": 657.0, "ZBL": 767.0}}}}, {"energy_eV": 1000, "area_Å²": {"r²SCAN": 0.987, "LDA": 0.983, "PBE0": 0.986, "ωB97M-V": 0.987, "MP2": 0.988, "CCSD(T)": 0.987, "ZBL": 1.04, "Kr–C": 1.08, "Molière": 1.27}, "formulas'_errors_in_%_of_r²SCAN's_area": {"ZBL": 5.3, "Kr–C": 9.9, "Molière": 28.2}, "nuclear_stopping": {"K on Ni": {"energy_in_the_laboratory_eV": 1666, "eV_Å²": {"r²SCAN": 789.0, "ZBL": 831.0}}, "Ni on K": {"energy_in_the_laboratory_eV": 2501, "eV_Å²": {"r²SCAN": 1180.0, "ZBL": 1250.0}}}}, {"energy_eV": 3000, "area_Å²": {"r²SCAN": 0.48, "LDA": 0.479, "PBE0": 0.48, "ωB97M-V": 0.48, "MP2": 0.481, "CCSD(T)": 0.48, "ZBL": 0.487, "Kr–C": 0.506, "Molière": 0.552}, "formulas'_errors_in_%_of_r²SCAN's_area": {"ZBL": 1.4, "Kr–C": 5.4, "Molière": 15.0}, "nuclear_stopping": {"K on Ni": {"energy_in_the_laboratory_eV": 4998, "eV_Å²": {"r²SCAN": 1150.0, "ZBL": 1170.0}}, "Ni on K": {"energy_in_the_laboratory_eV": 7504, "eV_Å²": {"r²SCAN": 1730.0, "ZBL": 1750.0}}}}]}, "electronic_states": {"about": "In r²SCAN. The screening is the energy as a share of the bare nuclei's repulsion. The spin is the excess of electrons with one spin over those with the other, or 2S. Where S² is well over S(S + 1), the determinant mixes several spin states, and its spin needn't be the true ground state's. Other methods' spins are given where their lowest configuration's differs. A dipole is positive if the second atom's end is. The next configuration's energy is over the lowest's, and is given only where one that was run lies within 1 eV. It has to differ in its numbers of σ, π, δ or φ electrons, or of doubly filled orbitals.", "values": [{"distance_Å": 0.2, "screening": 0.261, "electrons": "21 σ, 20 π, 6 δ", "spin": 3, "S²": 3.77, "highest_filled_level_eV": -4.57, "dipole_D": 1.15, "starts_tried": 19}, {"distance_Å": 0.25, "screening": 0.202, "electrons": "20 σ, 23 π, 4 δ", "spin": 1, "S²": 0.75, "highest_filled_level_eV": -3.2, "dipole_D": -4.3, "spin_in_other_methods": {"Hartree–Fock": 3}, "next_configuration_eV": 0.4, "starts_tried": 15}, {"distance_Å": 0.3, "screening": 0.156, "electrons": "20 σ, 23 π, 4 δ", "spin": 1, "S²": 0.76, "highest_filled_level_eV": -3.87, "dipole_D": -4.13, "starts_tried": 10}, {"distance_Å": 0.35, "screening": 0.122, "electrons": "20 σ, 23 π, 4 δ", "spin": 1, "S²": 0.76, "highest_filled_level_eV": -3.51, "dipole_D": -4.26, "spin_in_other_methods": {"Hartree–Fock": 3}, "next_configuration_eV": 0.61, "starts_tried": 14}, {"distance_Å": 0.4, "screening": 0.0976, "electrons": "20 σ, 23 π, 4 δ", "spin": 1, "S²": 0.76, "highest_filled_level_eV": -3.23, "dipole_D": -4.38, "spin_in_other_methods": {"Hartree–Fock": 3, "MP2": 3}, "next_configuration_eV": 0.08, "starts_tried": 17}, {"distance_Å": 0.45, "screening": 0.08, "electrons": "21 σ, 22 π, 4 δ", "spin": 3, "S²": 3.75, "highest_filled_level_eV": -3.95, "dipole_D": -2.1, "starts_tried": 15}, {"distance_Å": 0.5, "screening": 0.0661, "electrons": "22 σ, 21 π, 4 δ", "spin": 1, "S²": 0.77, "highest_filled_level_eV": -2.89, "dipole_D": -3.63, "starts_tried": 14}, {"distance_Å": 0.6, "screening": 0.0422, "electrons": "23 σ, 20 π, 4 δ", "spin": 1, "S²": 0.75, "highest_filled_level_eV": -2.34, "dipole_D": 3.32, "next_configuration_eV": 0.33, "starts_tried": 9}, {"distance_Å": 0.7, "screening": 0.0268, "electrons": "23 σ, 20 π, 4 δ", "spin": 1, "S²": 0.75, "highest_filled_level_eV": -2.78, "dipole_D": -0.15, "starts_tried": 6}, {"distance_Å": 0.8, "screening": 0.0176, "electrons": "23 σ, 20 π, 4 δ", "spin": 1, "S²": 0.75, "highest_filled_level_eV": -3.19, "dipole_D": -0.97, "starts_tried": 6}, {"distance_Å": 0.9, "screening": 0.012, "electrons": "23 σ, 20 π, 4 δ", "spin": 1, "S²": 0.75, "highest_filled_level_eV": -3.42, "dipole_D": -1.32, "starts_tried": 6}, {"distance_Å": 1.0, "screening": 0.00825, "electrons": "23 σ, 20 π, 4 δ", "spin": 1, "S²": 0.75, "highest_filled_level_eV": -3.46, "dipole_D": -1.87, "starts_tried": 6}, {"distance_Å": 1.1, "screening": 0.00565, "electrons": "23 σ, 20 π, 4 δ", "spin": 1, "S²": 0.75, "highest_filled_level_eV": -3.4, "dipole_D": -2.52, "starts_tried": 6}, {"distance_Å": 1.2, "screening": 0.00376, "electrons": "23 σ, 20 π, 4 δ", "spin": 1, "S²": 0.75, "highest_filled_level_eV": -3.3, "dipole_D": -3.17, "starts_tried": 6}, {"distance_Å": 1.3, "screening": 0.00243, "electrons": "23 σ, 20 π, 4 δ", "spin": 1, "S²": 0.75, "highest_filled_level_eV": -3.21, "dipole_D": -3.77, "starts_tried": 6}, {"distance_Å": 1.4, "screening": 0.00151, "electrons": "23 σ, 20 π, 4 δ", "spin": 1, "S²": 0.75, "highest_filled_level_eV": -3.16, "dipole_D": -4.28, "starts_tried": 8}, {"distance_Å": 1.5, "screening": 0.000901, "electrons": "23 σ, 20 π, 4 δ", "spin": 1, "S²": 0.76, "highest_filled_level_eV": -3.14, "dipole_D": -4.7, "starts_tried": 9}, {"distance_Å": 1.6, "screening": 0.000516, "electrons": "23 σ, 20 π, 4 δ", "spin": 1, "S²": 0.76, "highest_filled_level_eV": -3.17, "dipole_D": -5.04, "starts_tried": 13}, {"distance_Å": 1.8, "screening": 0.000138, "electrons": "23 σ, 20 π, 4 δ", "spin": 1, "S²": 0.76, "highest_filled_level_eV": -3.27, "dipole_D": -5.58, "next_configuration_eV": 0.91, "starts_tried": 14}, {"distance_Å": 2.0, "screening": -1.23e-05, "electrons": "23 σ, 20 π, 4 δ", "spin": 1, "S²": 0.77, "highest_filled_level_eV": -3.03, "dipole_D": -6.17, "next_configuration_eV": 0.07, "starts_tried": 17}, {"distance_Å": 2.2, "screening": -0.000216, "electrons": "24 σ, 20 π, 3 δ", "spin": 1, "S²": 0.76, "highest_filled_level_eV": -3.2, "dipole_D": -6.43, "next_configuration_eV": 0.22, "starts_tried": 17}]}, "convergence_with_the_basis": [{"distance_Å": 0.35, "r²SCAN_eV": {"double_zeta": 2705.6, "triple_zeta": 2669.1, "quadruple_zeta": 2666.8}, "triple_over_quadruple_in_%": 0.1}, {"distance_Å": 0.7, "r²SCAN_eV": {"double_zeta": 298.5, "triple_zeta": 293.2, "quadruple_zeta": 292.9}, "triple_over_quadruple_in_%": 0.1}, {"distance_Å": 1.2, "r²SCAN_eV": {"double_zeta": 25.1, "triple_zeta": 24.03, "quadruple_zeta": 23.94}, "triple_over_quadruple_in_%": 0.4}, {"distance_Å": 1.6, "r²SCAN_eV": {"double_zeta": 2.682, "triple_zeta": 2.469, "quadruple_zeta": 2.447}, "triple_over_quadruple_in_%": 0.9}], "against_VASP": {"about": "How close VASP's PAW files can come. These are other runs than those above: r²SCAN without spin and with Fermi smearing of 0.3 eV, for the pair and its atoms, so that both codes treat spin and occupations alike. The values are free energies. VASP had its PBE-made files, a cubic box of 11 Å and the stated cutoff. Its error is against PySCF with all electrons, and includes those of its frozen cores, its overlapping spheres, its cutoff and its box, and that of PySCF's basis. The box's reached 3.5% in tests with Cs, at 3 eV. VASP's error is given as a percentage only where the all-electron repulsion is over 3 eV. A null is a run that didn't converge or finish, as VASP's may not where its spheres overlap far.", "values": [{"distance_Å": 0.8, "all_electrons_eV": 168.3, "VASP_eV": {"K_pv and Ni at 400 eV": 186.9, "K_sv and Ni_pv at 400 eV": 267.6, "K_sv_GW and Ni_sv_GW at 900 eV": 258.2}, "error_in_%": {"K_pv and Ni at 400 eV": 11.0, "K_sv and Ni_pv at 400 eV": 59.0, "K_sv_GW and Ni_sv_GW at 900 eV": 53.4}}, {"distance_Å": 0.9, "all_electrons_eV": 101.6, "VASP_eV": {"K_pv and Ni at 400 eV": 123.4, "K_sv and Ni_pv at 400 eV": 164.1, "K_sv_GW and Ni_sv_GW at 900 eV": 154.4}, "error_in_%": {"K_pv and Ni at 400 eV": 21.4, "K_sv and Ni_pv at 400 eV": 61.5, "K_sv_GW and Ni_sv_GW at 900 eV": 51.9}}, {"distance_Å": 1.0, "all_electrons_eV": 63.1, "VASP_eV": {"K_pv and Ni at 400 eV": 81.91, "K_sv and Ni_pv at 400 eV": 104.8, "K_sv_GW and Ni_sv_GW at 900 eV": 90.07}, "error_in_%": {"K_pv and Ni at 400 eV": 29.8, "K_sv and Ni_pv at 400 eV": 66.1, "K_sv_GW and Ni_sv_GW at 900 eV": 42.7}}, {"distance_Å": 1.1, "all_electrons_eV": 39.23, "VASP_eV": {"K_pv and Ni at 400 eV": 54.62, "K_sv and Ni_pv at 400 eV": 65.8, "K_sv_GW and Ni_sv_GW at 900 eV": 51.51}, "error_in_%": {"K_pv and Ni at 400 eV": 39.2, "K_sv and Ni_pv at 400 eV": 67.7, "K_sv_GW and Ni_sv_GW at 900 eV": 31.3}}, {"distance_Å": 1.2, "all_electrons_eV": 23.93, "VASP_eV": {"K_pv and Ni at 400 eV": 36.26, "K_sv and Ni_pv at 400 eV": 38.96, "K_sv_GW and Ni_sv_GW at 900 eV": 29.17}, "error_in_%": {"K_pv and Ni at 400 eV": 51.5, "K_sv and Ni_pv at 400 eV": 62.8, "K_sv_GW and Ni_sv_GW at 900 eV": 21.9}}, {"distance_Å": 1.3, "all_electrons_eV": 14.2, "VASP_eV": {"K_pv and Ni at 400 eV": 23.58, "K_sv and Ni_pv at 400 eV": 21.91, "K_sv_GW and Ni_sv_GW at 900 eV": 16.34}, "error_in_%": {"K_pv and Ni at 400 eV": 66.1, "K_sv and Ni_pv at 400 eV": 54.3, "K_sv_GW and Ni_sv_GW at 900 eV": 15.1}}, {"distance_Å": 1.4, "all_electrons_eV": 8.142, "VASP_eV": {"K_pv and Ni at 400 eV": 14.8, "K_sv and Ni_pv at 400 eV": 11.88, "K_sv_GW and Ni_sv_GW at 900 eV": 8.973}, "error_in_%": {"K_pv and Ni at 400 eV": 81.8, "K_sv and Ni_pv at 400 eV": 45.8, "K_sv_GW and Ni_sv_GW at 900 eV": 10.2}}, {"distance_Å": 1.5, "all_electrons_eV": 4.481, "VASP_eV": {"K_pv and Ni at 400 eV": 8.886, "K_sv and Ni_pv at 400 eV": 6.274, "K_sv_GW and Ni_sv_GW at 900 eV": 4.784}, "error_in_%": {"K_pv and Ni at 400 eV": 98.3, "K_sv and Ni_pv at 400 eV": 40.0, "K_sv_GW and Ni_sv_GW at 900 eV": 6.7}}, {"distance_Å": 1.6, "all_electrons_eV": 2.328, "VASP_eV": {"K_pv and Ni at 400 eV": 5.086, "K_sv and Ni_pv at 400 eV": 3.234, "K_sv_GW and Ni_sv_GW at 900 eV": 2.446}}, {"distance_Å": 1.8, "all_electrons_eV": 0.36, "VASP_eV": {"K_pv and Ni at 400 eV": 1.373, "K_sv and Ni_pv at 400 eV": 0.66, "K_sv_GW and Ni_sv_GW at 900 eV": 0.407}}, {"distance_Å": 2.0, "all_electrons_eV": -0.419, "VASP_eV": {"K_pv and Ni at 400 eV": 0.001, "K_sv and Ni_pv at 400 eV": -0.284, "K_sv_GW and Ni_sv_GW at 900 eV": -0.374}}]}, "notes_on_the_results": {"doubts": ["The free Ni atom was run several times, for different pairs, and ended in determinants within 0.001 eV of each other, which differ in how its open shell is filled. Their highest filled levels run from -5.02 to -4.99 eV, so that level is unsure by 0.6%.", "At 1.6, 1.8 Å a coupled-cluster amplitude is over 0.25, so one determinant describes the pair poorly, and MP2 and CCSD(T) are less sure there.", "At 1.3, 1.4 Å MP2 is over 1.5 eV and over 10% from CCSD(T), so its second order isn't enough there."]}, "run_times": ["a free atom's levels in PySCF, in r²SCAN and then Hartree–Fock, to choose its frozen core, 2 runs (1 atoms): 3 to 14 s each on 16 vCPUs (AMD EPYC).", "all-electron runs of a free atom in PySCF: a search of its configurations in r²SCAN, and then LDA, PBE0, ωB97M-V, Hartree–Fock, MP2 and CCSD(T), 2 runs (1 atoms): 16 to 123 s each on 16 vCPUs (AMD EPYC).", "all-electron runs of the pair at each distance in PySCF: a search of its configurations in r²SCAN, and then LDA, PBE0, ωB97M-V, Hartree–Fock, MP2 and CCSD(T) (2 atoms): 2,608 s on 32 vCPUs (AMD EPYC).", "a search of the pair's configurations, in all-electron Hartree–Fock in PySCF (2 atoms): 941 s on 16 vCPUs (AMD EPYC).", "all-electron runs of a free atom in PySCF, from each high-spin filling of its s and d orbitals: r²SCAN, LDA, PBE0, ωB97M-V, Hartree–Fock, MP2 and CCSD(T) (1 atoms): 142 s on 16 vCPUs (AMD EPYC).", "all-electron r²SCAN single points without spin in PySCF, of the pair and its atoms (2 atoms): 122 s on 16 vCPUs (AMD EPYC)."]}